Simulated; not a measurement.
{"formula": "K3O(NO2)", "space_group": "I4cm", "property": "phonon spectrum", "method": {"name": "harmonic phonons by finite displacements in r²SCAN", "program": "The DFT code for the forces and phonopy 4.13 for the interpolation, with our own scripts for the force constants and sums", "known_error": "In our tests of r²SCAN on insulators without moments, the highest optical frequency at Γ, without any longitudinal shift, was typically 1.3% from the measured one (91 crystals) and the entropy at 298 K 1.2% (62), with nine in ten within about 6 and 4%, but one soft polar mode was 30% too low."}, "notes": ["The force constants are from frozen waves at 4 distinct wavevectors, on a superlattice that is at least 14 Å across.", "The LO–TO splitting is from Born charges and ε∞ found by perturbation theory with r²SCAN.", "The sums over the modes are given whether or not the crystal survives to each temperature, and leave out anharmonicity and thermal expansion.", "An instability between the calculated wavevectors could be missed, as could a weak one to a uniform strain.", "The Debye temperature is that of a Debye spectrum with the same mean frequency, and can lie far from the usual one, which rests on the sound waves.", "The dispersion's lines are in the reciprocal axes of the conventional cell, and run from Γ up to the wave that doubles the primitive cell. A point with * is interpolated, which is least sure for the lowest branches, and can make a real mode imaginary. At ζ = 0 the longitudinal modes have their shift for that direction.", "Wavevectors q are in the reciprocal axes of the conventional cell."], "caution": "The crystal's structure or ground state is in some doubt; see the notes after the results.", "values": {"has_imaginary_modes": false, "highest_frequency_cm-1": 1255, "optical_frequencies_at_gamma_cm-1": [50, 50, 79, 79, 81, 86, 86, 89, 102, 104, 104, 108, 115, 115, 125, 125, 129, 131, 138, 140, 140, 141, 143, 150, 211, 211, 211, 242, 242, 269, 298, 298, 316, 804, 804, 1221, 1230, 1230, 1255], "frequencies_at_zone_boundary_cm-1": {"q = (1/2, 1/2, 0)": [48, 52, 57, 70, 73, 75, 78, 86, 88, 91, 96, 99, 101, 105, 106, 106, 107, 111, 114, 119, 126, 135, 136, 136, 142, 146, 180, 192, 223, 235, 242, 243, 271, 301, 313, 314, 804, 804, 1229, 1233, 1237, 1249], "q = (1/2, 0, 1/2)": [48, 48, 60, 60, 69, 69, 78, 78, 92, 92, 98, 98, 103, 103, 112, 112, 116, 116, 119, 119, 134, 134, 147, 147, 158, 158, 175, 175, 218, 218, 266, 266, 278, 278, 306, 306, 804, 804, 1226, 1226, 1245, 1245], "q = (0, 0, 1)": [50, 50, 65, 65, 65, 75, 75, 79, 81, 81, 102, 102, 108, 108, 109, 109, 114, 116, 119, 119, 129, 138, 139, 139, 143, 143, 192, 195, 219, 219, 243, 243, 271, 292, 292, 328, 804, 806, 1221, 1232, 1232, 1247]}, "dispersion_cm-1": {"(ζ, 0, 0)": {"ζ = 0": [0, 0, 0, 50, 51, 79, 79, 81, 86, 86, 89, 102, 103, 104, 108, 115, 121, 125, 125, 129, 131, 138, 140, 141, 143, 149, 150, 211, 211, 218, 242, 269, 289, 298, 303, 316, 804, 804, 1221, 1230, 1246, 1255], "ζ = 1/2*": [46, 50, 58, 65, 65, 68, 74, 79, 89, 96, 97, 101, 104, 105, 106, 110, 113, 117, 119, 121, 135, 137, 138, 146, 146, 156, 171, 189, 218, 219, 264, 268, 273, 283, 297, 319, 804, 805, 1225, 1228, 1242, 1249], "ζ = 1": [50, 50, 65, 65, 65, 75, 75, 79, 81, 81, 102, 102, 108, 108, 109, 109, 114, 116, 119, 119, 129, 138, 139, 139, 143, 143, 192, 195, 219, 219, 243, 243, 271, 292, 292, 328, 804, 806, 1221, 1232, 1232, 1247]}, "(ζ, ζ, 0)": {"ζ = 0": [0, 0, 0, 50, 51, 79, 79, 81, 86, 86, 89, 102, 103, 104, 108, 115, 121, 125, 125, 129, 131, 138, 140, 141, 143, 149, 150, 211, 211, 218, 242, 269, 289, 298, 303, 316, 804, 804, 1221, 1230, 1246, 1255], "ζ = 1/4*": [32, 38, 53, 62, 63, 69, 78, 79, 87, 88, 97, 99, 102, 105, 108, 108, 114, 122, 127, 127, 130, 133, 137, 141, 142, 149, 166, 198, 217, 220, 243, 270, 276, 297, 307, 316, 804, 805, 1223, 1234, 1238, 1254], "ζ = 1/2": [48, 52, 57, 70, 73, 75, 78, 86, 88, 91, 96, 99, 101, 105, 106, 106, 107, 111, 114, 119, 126, 135, 136, 136, 142, 146, 180, 192, 223, 235, 242, 243, 271, 301, 313, 314, 804, 804, 1229, 1233, 1237, 1249]}, "(0, 0, ζ)": {"ζ = 0": [0, 0, 0, 50, 50, 79, 79, 81, 86, 86, 89, 102, 103, 103, 115, 115, 117, 125, 125, 129, 131, 138, 140, 140, 141, 150, 156, 211, 211, 211, 242, 242, 298, 298, 316, 317, 804, 806, 1221, 1230, 1230, 1255], "ζ = 1/2*": [33, 33, 58, 58, 65, 68, 68, 72, 87, 90, 90, 104, 104, 106, 111, 111, 122, 122, 122, 128, 130, 140, 140, 140, 142, 159, 171, 193, 215, 215, 242, 242, 294, 296, 296, 322, 804, 806, 1221, 1231, 1231, 1251], "ζ = 1": [50, 50, 65, 65, 65, 75, 75, 79, 81, 81, 102, 102, 108, 108, 109, 109, 114, 116, 119, 119, 129, 138, 139, 139, 143, 143, 192, 195, 219, 219, 243, 243, 271, 292, 292, 328, 804, 806, 1221, 1232, 1232, 1247]}}, "density_of_states": {"bin_width_cm-1": 100, "percent_of_modes": [28, 39, 15, 4, 0, 0, 0, 0, 5, 0, 0, 0, 10]}, "mean_frequency_cm-1": 278, "mean_frequency_by_element_cm-1": {"K": 116, "N": 596, "O": 334}, "debye_temperature_of_the_mean_frequency_K": 533, "widest_gap_cm-1": 476, "branch_groups": [{"branches": 30, "range_cm-1": [0, 235], "kinetic_energy_percent": {"K": 57, "O": 32, "N": 11}}, {"branches": 6, "range_cm-1": [242, 328], "kinetic_energy_percent": {"O": 85, "K": 13}}, {"branches": 2, "range_cm-1": [804, 806], "kinetic_energy_percent": {"O": 84, "N": 16}}, {"branches": 4, "range_cm-1": [1221, 1255], "kinetic_energy_percent": {"N": 58, "O": 42}}], "zero_point_energy_meV_per_atom": 51.7, "vibrational_free_energy_meV_per_atom": {"50 K": 51, "100 K": 46, "200 K": 26, "298 K": -3, "600 K": -133, "1000 K": -361}, "vibrational_entropy_J_per_K_mol_atoms": {"50 K": 4.5, "100 K": 12.8, "200 K": 24.9, "298 K": 33.0, "600 K": 48.5, "1000 K": 60.6}, "isochoric_heat_capacity_J_per_K_mol_atoms": {"50 K": 8.5, "100 K": 15.2, "200 K": 19.4, "298 K": 21.0, "600 K": 23.2, "1000 K": 24.2}, "isochoric_specific_heat_at_298_K_J_per_g_K": 0.819, "mean_on_site_force_constant_N_per_m": {"K": 38, "N": 527, "O": 220}, "rms_displacement_along_one_axis_at_298_K_Å": {"K": 0.163, "N": 0.183, "O": 0.174}, "rms_displacement_along_one_axis_at_0_K_Å": {"K": 0.068, "N": 0.083, "O": 0.082}, "rms_displacement_by_axis_at_298_K_Å": {"K": {"c": 0.167, "perpendicular to c": 0.161}, "N": {"c": 0.156, "perpendicular to c": 0.195}, "O": {"c": 0.192, "perpendicular to c": 0.164}}}, "structure": {"cell": {"a": 7.157, "c": 10.37}, "sites": [["K", "4a", 0, 0, 0], ["K", "8c", 0.1868, 0.6868, 0.2603], ["N", "4b", 0.5, 0, 0.0314], ["O", "4a", 0, 0, 0.2462], ["O", "8c", 0.1054, 0.6054, 0.9657]], "relaxed_in": "r²SCAN", "starting_structure": "a measured one from the Crystallography Open Database"}, "ground_state": {"method": "r²SCAN", "program": "dft", "energy_above_hull_meV_per_atom": 22, "magnetic_order": "none"}, "notes_on_the_results": {"notes": ["The optical frequencies at Γ are without the shift of the longitudinal modes, which takes none above the highest.", "The zone's boundary is listed only where a wave doubles the cell. The softest mode there has 73% of its kinetic energy on K and 27% on O, and moves the atoms mostly perpendicular to c. K moves furthest.", "The remaining notes are on the crystal's structure and ground state.", "In r²SCAN, a gap as narrow as this crystal's is often half the real one, or less."]}, "run_times": {"this_property": ["r²SCAN single point (14 atoms, 6×6×6 k-mesh): 21 s on 4 vCPUs (AMD EPYC).", "r²SCAN single point, 56 runs: from 10 s (14 atoms, 6×6×6 k-mesh) to 45 s (28 atoms, 108 k-points) on 16 vCPUs (AMD EPYC), summing to 27 min.", "r²SCAN DFPT permittivity and Born charges with their ground state (14 atoms, 144 k-points, further k-points of its own for the field's response): 37 s on 16 vCPUs (AMD EPYC).", "phonopy, phonon spectrum and thermal properties from given force constants (14 atoms): 4 s on 4 vCPUs (AMD EPYC).", "phonopy, phonon density of states from given force constants (14 atoms): 3 s on 4 vCPUs (AMD EPYC).", "phonopy, phonon dispersion from given force constants (14 atoms): 2 s on 4 vCPUs (AMD EPYC).", "Together these used 7.5 vCPU-hours."]}}